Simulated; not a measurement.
{"series": "Knocking Ge, kicked with any ligands of its own, off bare Ge(100), with buckled dimers (p(2×2)), along the normal, after a modification (6 in the cell, or 4.7 per nm²)", "what_changes": "the modifier, and with it the site", "about": "These values are gathered from the members' own records, and the series may have further members that aren't given here. A pair of members is compared in the methods that have both. The methods disagree on it if two put it in opposite orders, each by more than any stated margin, and it's otherwise too close to tell if one is within that margin. Signs are counted likewise. A percentage is null where the mean size is within the margin. Agreement between methods doesn't show that they're right.", "quantities": [{"quantity": "the least kick that takes it off, in eV", "methods_and_checks": ["Molecular dynamics in r²SCAN in VASP, on few k-points, with each threshold found to within 3%. Where surfaces are compared, each has one site, chosen for its few bonds to the host, and beside a foreign atom if any is. It needn't be the easiest site. A group's atoms all get the same velocity, and the threshold for a recoil of just one of them could be quite different. A sample was searched again in other functionals. Three thresholds in r²SCAN were checked against electron-beam damage. A threshold's largest part is the energy to free an atom, which was checked by 24 elements' cohesive energies, without zero-point or spin–orbit terms. In r²SCAN those are a mean of 0.36 eV (6%) off, and the differences between elements 0.51 eV (25%), of which 94% have the right sign. The three thresholds meet the marks that were set beforehand, but those differences miss theirs, of 20%, so a comparison between elemental solids is rough."], "members": [{"member": "added F: GeF from atom 65, with 3 bonds to Ge", "note": "After a weaker kick it comes back while moving fast sideways, and might then bounce off.", "r²SCAN": 5.89}, {"member": "added HF: GeF from atom 49, with 4 bonds to F and Ge", "note": "GeF₂ leaves. Its own record lists doubts.", "r²SCAN": 3.84}]}, {"quantity": "the frozen removal energy, in eV", "methods_and_checks": ["In VASP, on few k-points. The energy to take the kicked atoms far away with every atom frozen, theirs and the slab's, as single points on the r²SCAN structure. The slab and the free atoms are each neutral, and each the lowest that a few starting spins led to. The other methods start from r²SCAN's electronic states, and only rVV10 has long-range dispersion. Nothing relaxes, so it's more than a desorption energy. It can't be measured."], "members": [{"member": "added F: GeF from atom 65, with 3 bonds to Ge", "r²SCAN": 4.74, "r²SCAN+rVV10": 4.92, "PBEsol": 4.64, "RPBE": 3.75, "HSE06": 4.82}, {"member": "added HF: GeF from atom 49, with 4 bonds to F and Ge", "note": "Its own record lists doubts.", "r²SCAN": 5.28, "r²SCAN+rVV10": 5.55, "PBEsol": 5.15, "RPBE": 3.91, "HSE06": 5.39}], "agreement": {"margin": 0.1, "all methods": {"on_each_member's_sign": {"agree": 2, "disagree": 0}, "on_each_pair's_order": {"agree": 1, "disagree": 0}}, "r²SCAN+rVV10 against r²SCAN": {"on_each_member's_sign": {"agree": 2, "disagree": 0}, "on_each_pair's_order": {"agree": 1, "disagree": 0}, "mean_difference": 0.225, "mean_absolute_difference_as_percent_of_the_mean_size": 4.5, "mean_absolute_difference_in_changes_between_members_as_percent_of_their_mean_size": 16.7}, "PBEsol against r²SCAN": {"on_each_member's_sign": {"agree": 2, "disagree": 0}, "on_each_pair's_order": {"agree": 1, "disagree": 0}, "mean_difference": -0.115, "mean_absolute_difference_as_percent_of_the_mean_size": 2.3, "mean_absolute_difference_in_changes_between_members_as_percent_of_their_mean_size": 5.6}, "RPBE against r²SCAN": {"on_each_member's_sign": {"agree": 2, "disagree": 0}, "on_each_pair's_order": {"agree": 1, "disagree": 0}, "mean_difference": -1.18, "mean_absolute_difference_as_percent_of_the_mean_size": 23.6, "mean_absolute_difference_in_changes_between_members_as_percent_of_their_mean_size": 70.4}, "HSE06 against r²SCAN": {"on_each_member's_sign": {"agree": 2, "disagree": 0}, "on_each_pair's_order": {"agree": 1, "disagree": 0}, "mean_difference": 0.095, "mean_absolute_difference_as_percent_of_the_mean_size": 1.9, "mean_absolute_difference_in_changes_between_members_as_percent_of_their_mean_size": 5.6}}}]}